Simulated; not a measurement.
{"formula": "Ti10GeSb6", "space_group": "P-31m", "property": "relaxed structure and formation energy", "method": {"name": "r²SCAN", "program": "dft", "known_error": "On compounds other than oxides and halides in our tests, it missed measured formation enthalpies by 0.06 eV per atom and volumes by 1.6% on average. Its competing phases and elements may have used any of our builds. Put on one zero, their energies agreed within 0.13 meV per atom in nine of ten, but about one magnetic run in fifty ended in another state."}, "notes": ["A learned potential took the relaxation's first steps, and DFT finished it. No distortion of lower symmetry was looked for, except any that an order of spins or orbitals brings, so the crystal may be unstable against one.", "The values with spin–orbit coupling rest on a further run, with no atom moved. All the others leave it out.", "The hull is built from a list of measured and predicted phases of these elements, in the same method. Most of those were relaxed by a learned potential and then loosely by DFT, which in a few left the potential's cell as it was.", "In our tests the cohesive energies of 22 transition metals missed by 0.4 eV per atom on average, and a compound carries its elements' errors in proportion.", "The states at the Fermi level are averaged over about 0.1 eV.", "A label such as Ti1 counts that element's sites, in the structure's order.", "The formation energy is relative to ω-Ti (lower in r²SCAN than its usual form), diamond Ge and rhombohedral Sb.", "Our list of phases has no other structure of this formula, so none was compared."], "structure": {"cell": {"a": 8.095, "c": 5.494}, "sites": [["Ti", "2c", "1/3", "2/3", 0], ["Ti", "2d", "1/3", "2/3", 0.5], ["Ti", "6k", 0.2581, 0, 0.2635], ["Ge", "1a", 0, 0, 0], ["Sb", "6k", 0.3884, 0, 0.7503]], "relaxed_in": "r²SCAN", "before_relaxation": {"source": "a calculated one from the Alexandria database", "space_group": "P-31m", "cell": {"a": 8.124, "c": 5.519}, "sites": [["Ti", "2c", "1/3", "2/3", 0], ["Ti", "2d", "1/3", "2/3", 0.5], ["Ti", "6k", 0.2589, 0, 0.263], ["Ge", "1a", 0, 0, 0], ["Sb", "6k", 0.3881, 0, 0.7507]]}}, "values": {"formation_energy_eV_per_atom": -0.623, "energy_above_hull_meV_per_atom": 0, "cohesive_energy_eV_per_atom": 4.5, "band_gap_eV": 0.0, "states_at_fermi_level_per_eV_per_atom": 0.69, "unenhanced_sommerfeld_coefficient_mJ_per_K2_per_mol_of_atoms": 1.63, "density_g_per_cm3": 6.83, "volume_Å3_per_atom": 18.34, "magnetic_order": "none", "formation_energy_with_spin_orbit_eV_per_atom": -0.621, "band_gap_with_spin_orbit_eV": 0.0, "states_at_fermi_level_with_spin_orbit_per_eV_per_atom": 0.68, "dimensions_of_bonding": 3, "is_polar": false, "nearest_neighbours_Å": {"Ti–Ge": 2.54, "Ti–Ti": 2.75, "Ti–Sb": 2.77}, "neighbours": {"Ti1": "8 Ti (2 at 2.75 and 6 at 3.38 Å) and 6 Sb at 2.86 Å", "Ti2": "8 Ti (2 at 2.75 and 6 at 3.31 Å) and 6 Sb at 2.86 Å", "Ti3": "1 Ge at 2.54 Å, 5 Sb at 2.77 to 3.01 Å and 6 Ti (2 at 3.31, 2 at 3.33 and 2 at 3.38 Å)", "Ge": "6 Ti at 2.54 Å [octahedron]", "Sb": "9 Ti at 2.77 to 3.01 Å and 2 Sb at 3.29 Å"}, "shortest_distances_of_other_pairs_Å": {"Ge–Sb": 3.43}, "lowest_mixture_of_other_formulas": [{"formula": "Ti5GeSb2", "space_group": "I4/mcm", "share_of_atoms": 0.471, "formation_energy_eV_per_atom": -0.657, "structure_is_from": "OQMD"}, {"formula": "Ti10Sb7", "space_group": "P-31m", "share_of_atoms": 0.333, "formation_energy_eV_per_atom": -0.566, "structure_is_by_analogy": true}, {"formula": "TiSb", "space_group": "P6_3/mmc", "share_of_atoms": 0.196, "formation_energy_eV_per_atom": -0.567, "structure_is_from": "the Materials Project"}], "energy_above_that_mixture_meV_per_atom": -13}, "notes_on_the_results": {"notes": ["The relaxed crystal is itself among the listed phases, one from Alexandria.", "No lower state came from starting with parallel or opposed spins."]}, "run_times": {"relaxation_and_ground_state": ["The learned potential PET-MAD, first guess at the structure, which DFT may not use (17 atoms): 12 s on 4 vCPUs (AMD EPYC).", "r²SCAN single point, 3 runs (17 atoms): from 16 s (200 k-points, light settings) to 36 s (45 k-points, spin-polarised) on 4 vCPUs (AMD EPYC), summing to 71 s.", "r²SCAN single point, 9 runs: from 10 s (17 atoms, 175 k-points, spin-polarised, light settings) to 30 s (34 atoms, 100 k-points, spin-polarised, light settings) on 16 vCPUs (AMD EPYC), summing to 2.8 min.", "r²SCAN relaxation (17 atoms, 175 k-points, 5 steps): 15 s on 16 vCPUs (AMD EPYC).", "r²SCAN single point with band energies (17 atoms, 175 k-points, bands at 95 k-points): 19 s on 16 vCPUs (AMD EPYC).", "r²SCAN single point with density of states (17 atoms, 81 k-points, 648-point k-mesh for the density of states): 18 s on 16 vCPUs (AMD EPYC).", "r²SCAN+SOC single point with density of states (17 atoms, 81 k-points, 648-point k-mesh for the density of states): 36 s on 16 vCPUs (AMD EPYC).", "Together these used 74 vCPU-minutes."]}}